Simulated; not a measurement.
{"series": "CH3N* → CH2N* + H*, on the clean faces of conductors", "what_changes": "the face", "about": "These values are gathered from the members' own records, and the series may have further members that aren't given here. A pair of members is compared in the methods that have both. The methods disagree on it if two put it in opposite orders, each by more than any stated margin, and it's otherwise too close to tell if one is within that margin. Signs are counted likewise. A percentage is null where the mean size is within the margin. Agreement between methods doesn't show that they're right.", "quantities": [{"quantity": "the reaction's energy, in eV", "methods_and_checks": ["Plane-wave PAW DFT. rev-vdW-DF2 made the structures and vibrations, from starts that learned potentials proposed, and r²SCAN+rVV10, optB88-vdW and RPBE are single points on those structures. optB88-vdW is close kin to rev-vdW-DF2, so their agreement shows little, and RPBE has no dispersion, so it binds large fragments too weakly. A star marks what is adsorbed. Each fragment is alone in its cell on a clean face, where a film that grows is crowded and rough. Energies are electronic, with no zero-point energy unless they say so. Against 9 binding energies of H, O and small molecules on Ru, Rh and Ir, derived from measurements, the mean absolute error was 0.33 eV (29% of the mean size) in rev-vdW-DF2, 0.49 (43%) in r²SCAN+rVV10, 0.33 (29%) in optB88-vdW and 0.29 (25%) in RPBE. In rev-vdW-DF2, all of them were too strong. RPBE's error is mostly that of NH₃ and two alkanes, which it binds too weakly or not at all. In rev-vdW-DF2, 7 differences between them of over 0.2 eV (0.61 on average) were 25% off, and 100% had the right sign. So rev-vdW-DF2 missed our pass mark (0.2 eV and 25%, with differences under 50% off and 85% right in sign). Trends between faces are barely tested. No measured case had a halogen, a precursor or a large ligand, or was on Mo or a compound."], "members": [{"member": "Al₃Sc(111)", "rev-vdW-DF2": 0.66, "r²SCAN+rVV10": 0.74, "optB88-vdW": 0.65, "RPBE": 0.72}, {"member": "Al₃Ta(110)", "rev-vdW-DF2": 1.03, "r²SCAN+rVV10": 1.1, "optB88-vdW": 1.05, "RPBE": 1.14}, {"member": "Al₃Ti(110)", "rev-vdW-DF2": 0.53, "r²SCAN+rVV10": 0.57, "optB88-vdW": 0.59, "RPBE": 0.72}, {"member": "C49-TiSi₂(021)", "rev-vdW-DF2": 0.24, "r²SCAN+rVV10": 0.19, "optB88-vdW": 0.31, "RPBE": 0.41}, {"member": "C54-TiSi₂(111)", "rev-vdW-DF2": 0.61, "r²SCAN+rVV10": 0.68, "optB88-vdW": 0.66, "RPBE": 0.77}, {"member": "C54-TiSi₂(131)", "rev-vdW-DF2": 0.34, "r²SCAN+rVV10": 0.38, "optB88-vdW": 0.36, "RPBE": 0.53}, {"member": "Co(0001)", "rev-vdW-DF2": 0.08, "r²SCAN+rVV10": -0.07, "optB88-vdW": 0.14, "RPBE": 0.23}, {"member": "CoAl(110)", "rev-vdW-DF2": -0.45, "r²SCAN+rVV10": -0.58, "optB88-vdW": -0.36, "RPBE": -0.3}, {"member": "CoSi(100)", "rev-vdW-DF2": 0.39, "r²SCAN+rVV10": 0.34, "optB88-vdW": 0.44, "RPBE": 0.49}, {"member": "CoSi₂(110)", "rev-vdW-DF2": 0.74, "r²SCAN+rVV10": 0.7, "optB88-vdW": 0.77, "RPBE": 0.79}, {"member": "CoSi₂(111)", "rev-vdW-DF2": -0.15, "r²SCAN+rVV10": -0.29, "optB88-vdW": -0.11, "RPBE": -0.13}, {"member": "CsCl-type RuSi(110)", "rev-vdW-DF2": 0.23, "r²SCAN+rVV10": 0.21, "optB88-vdW": 0.31, "RPBE": 0.36}, {"member": "Cu(111)", "rev-vdW-DF2": 0.33, "r²SCAN+rVV10": 0.21, "optB88-vdW": 0.36, "RPBE": 0.41}, {"member": "D0₂₃-ZrAl₃(110)", "rev-vdW-DF2": 0.23, "r²SCAN+rVV10": 0.26, "optB88-vdW": 0.28, "RPBE": 0.33}, {"member": "HfN(100)", "rev-vdW-DF2": 0.1, "r²SCAN+rVV10": 0.07, "optB88-vdW": 0.04, "RPBE": 0.16}, {"member": "HfSi(210)", "rev-vdW-DF2": 0.57, "r²SCAN+rVV10": 0.62, "optB88-vdW": 0.6, "RPBE": 0.74}, {"member": "Ir(111)", "rev-vdW-DF2": 0.18, "r²SCAN+rVV10": 0.03, "optB88-vdW": 0.24, "RPBE": 0.33}, {"member": "IrAl(110)", "rev-vdW-DF2": -0.26, "r²SCAN+rVV10": -0.39, "optB88-vdW": -0.17, "RPBE": -0.16}, {"member": "IrSi(011)", "rev-vdW-DF2": -0.02, "r²SCAN+rVV10": -0.12, "optB88-vdW": -0.07, "RPBE": -0.29}, {"member": "MnP-type RhSi(011)", "rev-vdW-DF2": -0.09, "r²SCAN+rVV10": -0.16, "optB88-vdW": -0.18, "RPBE": -0.26}, {"member": "Mo(110)", "rev-vdW-DF2": -0.17, "r²SCAN+rVV10": -0.22, "optB88-vdW": -0.12, "RPBE": -0.05}, {"member": "Mo(111)", "rev-vdW-DF2": -0.24, "r²SCAN+rVV10": -0.29, "optB88-vdW": -0.22, "RPBE": -0.22}, {"member": "Mo(321)", "rev-vdW-DF2": -0.59, "r²SCAN+rVV10": -0.7, "optB88-vdW": -0.48, "RPBE": -0.28}, {"member": "Mo₃Si(110)", "rev-vdW-DF2": 0.51, "r²SCAN+rVV10": 0.52, "optB88-vdW": 0.59, "RPBE": 0.68}, {"member": "Mo₅Si₃(110)", "rev-vdW-DF2": 0.28, "r²SCAN+rVV10": 0.29, "optB88-vdW": 0.32, "RPBE": 0.39}, {"member": "NbSi₂(10-12)", "note": "CH2N* moves an atom of the slab by 0.77 Å, so it doesn't simply lie on the face as that was cut.", "rev-vdW-DF2": 0.22, "r²SCAN+rVV10": 0.27, "optB88-vdW": 0.26, "RPBE": 0.41}, {"member": "Ni(111)", "rev-vdW-DF2": 0.12, "r²SCAN+rVV10": -0.01, "optB88-vdW": 0.17, "RPBE": 0.31}, {"member": "NiAl(100)", "rev-vdW-DF2": -0.05, "r²SCAN+rVV10": -0.11, "optB88-vdW": -0.06, "RPBE": 0.09}, {"member": "NiAl(110)", "rev-vdW-DF2": 0.36, "r²SCAN+rVV10": 0.24, "optB88-vdW": 0.46, "RPBE": 0.53}, {"member": "NiSi(010)", "rev-vdW-DF2": 0.47, "r²SCAN+rVV10": 0.34, "optB88-vdW": 0.48, "RPBE": 0.6}, {"member": "NiSi(111)", "rev-vdW-DF2": -0.19, "r²SCAN+rVV10": -0.33, "optB88-vdW": -0.18, "RPBE": -0.15}, {"member": "NiSi₂(111)", "rev-vdW-DF2": 0.0, "r²SCAN+rVV10": -0.27, "optB88-vdW": -0.02, "RPBE": -0.2}, {"member": "Ni₂Al₃(10-11)", "rev-vdW-DF2": 0.03, "r²SCAN+rVV10": -0.03, "optB88-vdW": -0.02, "RPBE": 0.1}, {"member": "Pt(111)", "rev-vdW-DF2": 0.22, "r²SCAN+rVV10": 0.05, "optB88-vdW": 0.35, "RPBE": 0.44}, {"member": "PtSi(011)", "note": "CH3N* moves an atom of the slab by 1.42 Å, so it doesn't simply lie on the face as that was cut.", "rev-vdW-DF2": -0.37, "r²SCAN+rVV10": -0.5, "optB88-vdW": -0.34, "RPBE": -0.43}, {"member": "Rh(111)", "rev-vdW-DF2": 0.17, "r²SCAN+rVV10": 0.06, "optB88-vdW": 0.25, "RPBE": 0.35}, {"member": "RhAl(110)", "rev-vdW-DF2": 0.0, "r²SCAN+rVV10": -0.07, "optB88-vdW": 0.14, "RPBE": 0.2}, {"member": "Ru(0001)", "rev-vdW-DF2": -0.04, "r²SCAN+rVV10": -0.13, "optB88-vdW": 0.06, "RPBE": 0.12}, {"member": "Ru(10-11)", "rev-vdW-DF2": 0.01, "r²SCAN+rVV10": -0.1, "optB88-vdW": 0.09, "RPBE": 0.2}, {"member": "Ru(10-15)", "rev-vdW-DF2": -0.24, "r²SCAN+rVV10": -0.4, "optB88-vdW": -0.15, "RPBE": 0.13}, {"member": "RuAl(100)", "rev-vdW-DF2": 0.3, "r²SCAN+rVV10": 0.51, "optB88-vdW": 0.21, "RPBE": 0.07}, {"member": "RuAl(110)", "rev-vdW-DF2": -0.25, "r²SCAN+rVV10": -0.32, "optB88-vdW": -0.17, "RPBE": -0.12}, {"member": "ScSi(010)", "rev-vdW-DF2": -0.01, "r²SCAN+rVV10": -0.01, "optB88-vdW": -0.07, "RPBE": -0.14}, {"member": "TaSi₂(10-12)", "note": "CH2N* moves an atom of the slab by 0.82 Å, so it doesn't simply lie on the face as that was cut.", "rev-vdW-DF2": 0.38, "r²SCAN+rVV10": 0.35, "optB88-vdW": 0.45, "RPBE": 0.54}, {"member": "TiN(100)", "rev-vdW-DF2": 0.76, "r²SCAN+rVV10": 0.75, "optB88-vdW": 0.72, "RPBE": 0.93}, {"member": "TiSi(210)", "rev-vdW-DF2": 0.53, "r²SCAN+rVV10": 0.58, "optB88-vdW": 0.56, "RPBE": 0.72}, {"member": "Ti₅Si₃(0001)", "note": "CH3N* has no spin in r²SCAN+rVV10, which would make the slab a stronger magnet. Its energy includes rev-vdW-DF2's change with spin less the clean slab's, of -0.02 eV. CH3N* had the program's warning on its electronic state: unconfirmed state. CH2N* has no spin in r²SCAN+rVV10, which would make the slab a stronger magnet. Its energy includes rev-vdW-DF2's change with spin less the clean slab's, of -0.01 eV. CH2N* had the program's warning on its electronic state: unconfirmed state. H* has no spin in r²SCAN+rVV10, which would make the slab a stronger magnet. Its energy includes rev-vdW-DF2's change with spin less the clean slab's, of -0.03 eV. H* had the program's warning on its electronic state: changed order, unconfirmed state.", "rev-vdW-DF2": -0.65, "r²SCAN+rVV10": -0.69, "optB88-vdW": -0.64, "RPBE": -0.57}, {"member": "W(110)", "rev-vdW-DF2": -0.19, "r²SCAN+rVV10": -0.3, "optB88-vdW": -0.13, "RPBE": -0.11}, {"member": "ZrSi₂(021)", "rev-vdW-DF2": 0.21, "r²SCAN+rVV10": 0.21, "optB88-vdW": 0.27, "RPBE": 0.37}, {"member": "hexagonal MoSi₂(10-11)", "rev-vdW-DF2": 0.25, "r²SCAN+rVV10": 0.13, "optB88-vdW": 0.28, "RPBE": 0.52}, {"member": "tetragonal MoSi₂(110)", "rev-vdW-DF2": 0.33, "r²SCAN+rVV10": 0.44, "optB88-vdW": 0.37, "RPBE": 0.5}, {"member": "tetragonal MoSi₂(112)", "rev-vdW-DF2": 0.27, "r²SCAN+rVV10": 0.19, "optB88-vdW": 0.24, "RPBE": 0.22}, {"member": "tetragonal WSi₂(112)", "rev-vdW-DF2": 0.06, "r²SCAN+rVV10": -0.06, "optB88-vdW": 0.05, "RPBE": 0.0}, {"member": "β-Mo₂N(001)", "rev-vdW-DF2": -0.19, "r²SCAN+rVV10": -0.25, "optB88-vdW": -0.1, "RPBE": 0.0}, {"member": "γ-TiAl(110)", "rev-vdW-DF2": -0.18, "r²SCAN+rVV10": -0.17, "optB88-vdW": -0.2, "RPBE": -0.07}, {"member": "δ-Ni₂Si(100)", "rev-vdW-DF2": 0.29, "r²SCAN+rVV10": 0.29, "optB88-vdW": 0.33, "RPBE": 0.28}, {"member": "ε-TaN(10-11)", "rev-vdW-DF2": -0.51, "r²SCAN+rVV10": -0.63, "optB88-vdW": -0.42, "RPBE": -0.15}, {"member": "η₂-CuAl(001)", "rev-vdW-DF2": 0.23, "r²SCAN+rVV10": 0.25, "optB88-vdW": 0.18, "RPBE": 0.18}, {"member": "θ-CuAl₂(001)", "rev-vdW-DF2": 0.79, "r²SCAN+rVV10": 0.89, "optB88-vdW": 0.72, "RPBE": 0.84}, {"member": "θ-CuAl₂(101)", "rev-vdW-DF2": 0.56, "r²SCAN+rVV10": 0.41, "optB88-vdW": 0.55, "RPBE": 0.98}], "agreement": {"margin": 0.05, "all methods but RPBE": {"on_each_member's_sign": {"agree": 46, "disagree": 5, "too_close_to_tell": 9}, "on_each_pair's_order": {"agree": 1468, "disagree": 52, "too_close_to_tell": 250}}, "all methods": {"on_each_member's_sign": {"agree": 43, "disagree": 7, "too_close_to_tell": 10}, "on_each_pair's_order": {"agree": 1387, "disagree": 142, "too_close_to_tell": 241}}, "r²SCAN+rVV10 against rev-vdW-DF2": {"on_each_member's_sign": {"agree": 47, "disagree": 2, "too_close_to_tell": 11}, "on_each_pair's_order": {"agree": 1535, "disagree": 11, "too_close_to_tell": 224}, "mean_difference": -0.0517, "mean_absolute_difference_as_percent_of_the_mean_size": 27.1, "mean_absolute_difference_in_changes_between_members_as_percent_of_their_mean_size": 24.0}, "optB88-vdW against rev-vdW-DF2": {"on_each_member's_sign": {"agree": 50, "disagree": 0, "too_close_to_tell": 10}, "on_each_pair's_order": {"agree": 1532, "disagree": 12, "too_close_to_tell": 226}, "mean_difference": 0.032, "mean_absolute_difference_as_percent_of_the_mean_size": 17.7, "mean_absolute_difference_in_changes_between_members_as_percent_of_their_mean_size": 15.3}, "RPBE against rev-vdW-DF2": {"on_each_member's_sign": {"agree": 48, "disagree": 1, "too_close_to_tell": 11}, "on_each_pair's_order": {"agree": 1450, "disagree": 74, "too_close_to_tell": 246}, "mean_difference": 0.107, "mean_absolute_difference_as_percent_of_the_mean_size": 48.2, "mean_absolute_difference_in_changes_between_members_as_percent_of_their_mean_size": 35.2}}}, {"quantity": "the barrier, as the rise from the reactants to the highest of them, the top and the products, in eV", "methods_and_checks": ["Plane-wave PAW DFT. rev-vdW-DF2 made the structures and vibrations, from starts that learned potentials proposed, and r²SCAN+rVV10, optB88-vdW and RPBE are single points on those structures. optB88-vdW is close kin to rev-vdW-DF2, so their agreement shows little, and RPBE has no dispersion, so it binds large fragments too weakly. A star marks what is adsorbed. Each fragment is alone in its cell on a clean face, where a film that grows is crowded and rough. Energies are electronic, with no zero-point energy unless they say so. Against 15 barriers of small molecules on Ru, Rh, Ir and NiAl, derived from measurements (three are those of functionals that match molecular beams, one of them RPBE), the mean absolute error was 0.41 eV (46% of the mean size) in rev-vdW-DF2, 0.50 (55%) in r²SCAN+rVV10, 0.35 (39%) in optB88-vdW and 0.16 (18%) in RPBE. On average rev-vdW-DF2 put the 7 from the gas 0.56 eV (77%) too low, the 5 splittings on the surface 0.29 eV (31%) too low and the 3 recombinations 0.28 eV (22%) too high. In rev-vdW-DF2, 29 differences between them of over 0.2 eV (0.87 on average) were 58% off, and 86% had the right sign. So rev-vdW-DF2 missed our pass mark (0.2 eV and 25%, with differences under 50% off and 85% right in sign). RPBE met it. Trends between faces are barely tested. No measured case had a halogen, a precursor or a large ligand, or was on Mo or a silicide."], "members": [{"member": "Al₃Sc(111)", "rev-vdW-DF2": 0.95, "r²SCAN+rVV10": 1.02, "optB88-vdW": 0.98, "RPBE": 1.02}, {"member": "Al₃Ta(110)", "rev-vdW-DF2": 1.27, "r²SCAN+rVV10": 1.39, "optB88-vdW": 1.3, "RPBE": 1.18}, {"member": "Al₃Ti(110)", "rev-vdW-DF2": 1.07, "r²SCAN+rVV10": 1.13, "optB88-vdW": 1.13, "RPBE": 1.25}, {"member": "C49-TiSi₂(021)", "rev-vdW-DF2": 0.92, "r²SCAN+rVV10": 0.95, "optB88-vdW": 0.99, "RPBE": 1.07}, {"member": "C54-TiSi₂(111)", "rev-vdW-DF2": 1.1, "r²SCAN+rVV10": 1.17, "optB88-vdW": 1.18, "RPBE": 1.26}, {"member": "C54-TiSi₂(131)", "rev-vdW-DF2": 0.77, "r²SCAN+rVV10": 0.85, "optB88-vdW": 0.81, "RPBE": 0.95}, {"member": "Co(0001)", "rev-vdW-DF2": 0.71, "r²SCAN+rVV10": 0.63, "optB88-vdW": 0.8, "RPBE": 0.87}, {"member": "CoAl(110)", "rev-vdW-DF2": 0.37, "r²SCAN+rVV10": 0.25, "optB88-vdW": 0.47, "RPBE": 0.51}, {"member": "CoSi(100)", "rev-vdW-DF2": 0.66, "r²SCAN+rVV10": 0.58, "optB88-vdW": 0.75, "RPBE": 0.78}, {"member": "CoSi₂(110)", "rev-vdW-DF2": 1.23, "r²SCAN+rVV10": 1.28, "optB88-vdW": 1.26, "RPBE": 1.41}, {"member": "CoSi₂(111)", "rev-vdW-DF2": 0.68, "r²SCAN+rVV10": 0.65, "optB88-vdW": 0.71, "RPBE": 0.79}, {"member": "CsCl-type RuSi(110)", "rev-vdW-DF2": 0.86, "r²SCAN+rVV10": 0.84, "optB88-vdW": 0.97, "RPBE": 0.98}, {"member": "Cu(111)", "rev-vdW-DF2": 1.09, "r²SCAN+rVV10": 1.0, "optB88-vdW": 1.16, "RPBE": 1.25}, {"member": "D0₂₃-ZrAl₃(110)", "rev-vdW-DF2": 1.04, "r²SCAN+rVV10": 1.12, "optB88-vdW": 1.1, "RPBE": 1.18}, {"member": "HfN(100)", "rev-vdW-DF2": 0.5, "r²SCAN+rVV10": 0.49, "optB88-vdW": 0.49, "RPBE": 0.74}, {"member": "HfSi(210)", "rev-vdW-DF2": 0.92, "r²SCAN+rVV10": 0.99, "optB88-vdW": 0.99, "RPBE": 1.08}, {"member": "Ir(111)", "rev-vdW-DF2": 1.03, "r²SCAN+rVV10": 0.92, "optB88-vdW": 1.12, "RPBE": 1.18}, {"member": "IrAl(110)", "rev-vdW-DF2": 0.82, "r²SCAN+rVV10": 0.74, "optB88-vdW": 0.88, "RPBE": 0.89}, {"member": "IrSi(011)", "rev-vdW-DF2": 0.45, "r²SCAN+rVV10": 0.34, "optB88-vdW": 0.52, "RPBE": 0.4}, {"member": "MnP-type RhSi(011)", "rev-vdW-DF2": 0.41, "r²SCAN+rVV10": 0.39, "optB88-vdW": 0.43, "RPBE": 0.47}, {"member": "Mo(110)", "rev-vdW-DF2": 0.48, "r²SCAN+rVV10": 0.47, "optB88-vdW": 0.54, "RPBE": 0.58}, {"member": "Mo(111)", "rev-vdW-DF2": 0.45, "r²SCAN+rVV10": 0.46, "optB88-vdW": 0.52, "RPBE": 0.52}, {"member": "Mo(321)", "rev-vdW-DF2": 0.46, "r²SCAN+rVV10": 0.48, "optB88-vdW": 0.54, "RPBE": 0.62}, {"member": "Mo₃Si(110)", "rev-vdW-DF2": 0.88, "r²SCAN+rVV10": 0.89, "optB88-vdW": 0.96, "RPBE": 1.0}, {"member": "Mo₅Si₃(110)", "rev-vdW-DF2": 1.06, "r²SCAN+rVV10": 1.09, "optB88-vdW": 1.14, "RPBE": 1.17}, {"member": "NbSi₂(10-12)", "note": "CH2N* moves an atom of the slab by 0.77 Å, so it doesn't simply lie on the face as that was cut. The top moves an atom of the slab by 0.87 Å, so it doesn't simply lie on the face as that was cut.", "rev-vdW-DF2": 0.91, "r²SCAN+rVV10": 0.98, "optB88-vdW": 0.96, "RPBE": 1.07}, {"member": "Ni(111)", "rev-vdW-DF2": 0.88, "r²SCAN+rVV10": 0.75, "optB88-vdW": 0.96, "RPBE": 1.04}, {"member": "NiAl(100)", "rev-vdW-DF2": 0.36, "r²SCAN+rVV10": 0.28, "optB88-vdW": 0.41, "RPBE": 0.45}, {"member": "NiAl(110)", "rev-vdW-DF2": 0.98, "r²SCAN+rVV10": 0.94, "optB88-vdW": 1.06, "RPBE": 1.11}, {"member": "NiSi(010)", "rev-vdW-DF2": 1.24, "r²SCAN+rVV10": 1.32, "optB88-vdW": 1.31, "RPBE": 1.4}, {"member": "NiSi(111)", "rev-vdW-DF2": 1.01, "r²SCAN+rVV10": 1.02, "optB88-vdW": 1.04, "RPBE": 1.11}, {"member": "NiSi₂(111)", "rev-vdW-DF2": 0.57, "r²SCAN+rVV10": 0.43, "optB88-vdW": 0.61, "RPBE": 0.49}, {"member": "Ni₂Al₃(10-11)", "rev-vdW-DF2": 0.8, "r²SCAN+rVV10": 0.9, "optB88-vdW": 0.77, "RPBE": 0.75}, {"member": "Pt(111)", "rev-vdW-DF2": 1.18, "r²SCAN+rVV10": 1.07, "optB88-vdW": 1.28, "RPBE": 1.37}, {"member": "PtSi(011)", "note": "CH3N* moves an atom of the slab by 1.42 Å, so it doesn't simply lie on the face as that was cut.", "rev-vdW-DF2": 0.54, "r²SCAN+rVV10": 0.5, "optB88-vdW": 0.63, "RPBE": 0.54}, {"member": "Rh(111)", "rev-vdW-DF2": 0.91, "r²SCAN+rVV10": 0.84, "optB88-vdW": 1.0, "RPBE": 1.09}, {"member": "RhAl(110)", "rev-vdW-DF2": 0.83, "r²SCAN+rVV10": 0.79, "optB88-vdW": 0.98, "RPBE": 1.02}, {"member": "Ru(0001)", "rev-vdW-DF2": 0.69, "r²SCAN+rVV10": 0.64, "optB88-vdW": 0.79, "RPBE": 0.83}, {"member": "Ru(10-11)", "rev-vdW-DF2": 0.72, "r²SCAN+rVV10": 0.67, "optB88-vdW": 0.79, "RPBE": 0.85}, {"member": "Ru(10-15)", "rev-vdW-DF2": 0.63, "r²SCAN+rVV10": 0.55, "optB88-vdW": 0.67, "RPBE": 0.75}, {"member": "RuAl(100)", "rev-vdW-DF2": 0.55, "r²SCAN+rVV10": 0.72, "optB88-vdW": 0.51, "RPBE": 0.45}, {"member": "RuAl(110)", "rev-vdW-DF2": 0.32, "r²SCAN+rVV10": 0.29, "optB88-vdW": 0.4, "RPBE": 0.42}, {"member": "ScSi(010)", "rev-vdW-DF2": 0.71, "r²SCAN+rVV10": 0.77, "optB88-vdW": 0.71, "RPBE": 0.65}, {"member": "TaSi₂(10-12)", "note": "CH2N* moves an atom of the slab by 0.82 Å, so it doesn't simply lie on the face as that was cut. The top moves an atom of the slab by 0.9 Å, so it doesn't simply lie on the face as that was cut.", "rev-vdW-DF2": 1.04, "r²SCAN+rVV10": 1.05, "optB88-vdW": 1.12, "RPBE": 1.17}, {"member": "TiN(100)", "rev-vdW-DF2": 1.01, "r²SCAN+rVV10": 1.05, "optB88-vdW": 1.0, "RPBE": 1.3}, {"member": "TiSi(210)", "rev-vdW-DF2": 0.76, "r²SCAN+rVV10": 0.83, "optB88-vdW": 0.83, "RPBE": 0.91}, {"member": "Ti₅Si₃(0001)", "note": "CH3N* has no spin in r²SCAN+rVV10, which would make the slab a stronger magnet. Its energy includes rev-vdW-DF2's change with spin less the clean slab's, of -0.02 eV. CH3N* had the program's warning on its electronic state: unconfirmed state. CH2N* has no spin in r²SCAN+rVV10, which would make the slab a stronger magnet. Its energy includes rev-vdW-DF2's change with spin less the clean slab's, of -0.01 eV. CH2N* had the program's warning on its electronic state: unconfirmed state. H* has no spin in r²SCAN+rVV10, which would make the slab a stronger magnet. Its energy includes rev-vdW-DF2's change with spin less the clean slab's, of -0.03 eV. H* had the program's warning on its electronic state: changed order, unconfirmed state. The top has no spin in r²SCAN+rVV10, which would make the slab a stronger magnet. Its energy includes rev-vdW-DF2's change with spin less the clean slab's, of -0.02 eV. The top had the program's warning on its electronic state: changed order, unconfirmed state.", "rev-vdW-DF2": 0.8, "r²SCAN+rVV10": 0.87, "optB88-vdW": 0.85, "RPBE": 0.84}, {"member": "W(110)", "rev-vdW-DF2": 0.52, "r²SCAN+rVV10": 0.49, "optB88-vdW": 0.6, "RPBE": 0.62}, {"member": "ZrSi₂(021)", "rev-vdW-DF2": 0.86, "r²SCAN+rVV10": 0.91, "optB88-vdW": 0.93, "RPBE": 1.01}, {"member": "hexagonal MoSi₂(10-11)", "rev-vdW-DF2": 0.88, "r²SCAN+rVV10": 0.84, "optB88-vdW": 0.91, "RPBE": 0.95}, {"member": "tetragonal MoSi₂(110)", "rev-vdW-DF2": 0.74, "r²SCAN+rVV10": 0.84, "optB88-vdW": 0.84, "RPBE": 0.9}, {"member": "tetragonal MoSi₂(112)", "note": "The top moves distant atoms of the slab by up to 0.48 Å, so its energy may include a change of the face itself. ", "rev-vdW-DF2": 1.43, "r²SCAN+rVV10": 1.49, "optB88-vdW": 1.4, "RPBE": 1.46}, {"member": "tetragonal WSi₂(112)", "note": "The top moves distant atoms of the slab by up to 0.43 Å, so its energy may include a change of the face itself.", "rev-vdW-DF2": 1.42, "r²SCAN+rVV10": 1.43, "optB88-vdW": 1.42, "RPBE": 1.34}, {"member": "β-Mo₂N(001)", "rev-vdW-DF2": 0.46, "r²SCAN+rVV10": 0.39, "optB88-vdW": 0.53, "RPBE": 0.6}, {"member": "γ-TiAl(110)", "rev-vdW-DF2": 0.97, "r²SCAN+rVV10": 1.04, "optB88-vdW": 0.97, "RPBE": 1.03}, {"member": "δ-Ni₂Si(100)", "rev-vdW-DF2": 0.71, "r²SCAN+rVV10": 0.67, "optB88-vdW": 0.79, "RPBE": 0.83}, {"member": "ε-TaN(10-11)", "rev-vdW-DF2": 0.85, "r²SCAN+rVV10": 0.9, "optB88-vdW": 0.85, "RPBE": 0.93}, {"member": "η₂-CuAl(001)", "rev-vdW-DF2": 0.37, "r²SCAN+rVV10": 0.38, "optB88-vdW": 0.36, "RPBE": 0.45}, {"member": "θ-CuAl₂(001)", "rev-vdW-DF2": 1.35, "r²SCAN+rVV10": 1.41, "optB88-vdW": 1.32, "RPBE": 1.39}, {"member": "θ-CuAl₂(101)", "rev-vdW-DF2": 1.36, "r²SCAN+rVV10": 1.42, "optB88-vdW": 1.41, "RPBE": 1.48}], "agreement": {"margin": 0.05, "all methods but RPBE": {"on_each_member's_sign": {"agree": 60, "disagree": 0}, "on_each_pair's_order": {"agree": 1417, "disagree": 49, "too_close_to_tell": 304}}, "all methods": {"on_each_member's_sign": {"agree": 60, "disagree": 0}, "on_each_pair's_order": {"agree": 1374, "disagree": 92, "too_close_to_tell": 304}}, "r²SCAN+rVV10 against rev-vdW-DF2": {"on_each_member's_sign": {"agree": 60, "disagree": 0}, "on_each_pair's_order": {"agree": 1478, "disagree": 24, "too_close_to_tell": 268}, "mean_difference": 0.000833, "mean_absolute_difference_as_percent_of_the_mean_size": 7.4, "mean_absolute_difference_in_changes_between_members_as_percent_of_their_mean_size": 24.9}, "optB88-vdW against rev-vdW-DF2": {"on_each_member's_sign": {"agree": 60, "disagree": 0}, "on_each_pair's_order": {"agree": 1521, "disagree": 1, "too_close_to_tell": 248}, "mean_difference": 0.0535, "mean_absolute_difference_as_percent_of_the_mean_size": 7.1, "mean_absolute_difference_in_changes_between_members_as_percent_of_their_mean_size": 13.6}, "RPBE against rev-vdW-DF2": {"on_each_member's_sign": {"agree": 60, "disagree": 0}, "on_each_pair's_order": {"agree": 1479, "disagree": 29, "too_close_to_tell": 262}, "mean_difference": 0.103, "mean_absolute_difference_as_percent_of_the_mean_size": 14.6, "mean_absolute_difference_in_changes_between_members_as_percent_of_their_mean_size": 26.6}}}]}